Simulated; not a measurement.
{"formula": "SrCuSn3", "space_group": "Cmcm", "property": "orbital make-up of the electronic states", "method": {"name": "r²SCAN, with Löwdin's projections of the states", "program": "our DFT code", "known_error": "In our tests on 61 crystals, our DFT code and VASP agreed within 0.05 eV on a centre and 1 point on a share nine times in ten, but another choice of orbitals often changes a share by 10 to 60% of itself, and typically moves a centre by 0.1 eV, or by 0.3 for an early metal's d and 0.7 for a metal's p."}, "notes": ["Our DFT code projects the states on free atoms' orbitals, made orthogonal by Löwdin's method, and our own script averages over energy, so counts and shares are approximate.", "A shell's centre is the mean energy of the middle 80% of its filled states, over all its element's atoms, and its marks are the means around their 10% and 90% points. Its count includes its share of the bonds, so a formally empty shell has one too.", "Energies are from the Fermi level, and states are counted down to −12 eV, or −17 for Sn 5s and Sn 5p. A shell may have gaps between its marks, so its centre is a mean and needn't be a level. Weight in a distant band can pull a mark far out, and the centre too.", "Densities of states are of both spins, and are converged to about 5%, except beside narrow peaks and in dips. Those at the Fermi level are averaged over about 0.1 eV, so beside a steep edge they take in its tail.", "The rest of the states lies in shells that aren't named, such as most elements' outer s, or in no orbital, as between the atoms. Most metals' empty p shells aren't projected on, so their neighbours' counts and shares take in part of that weight.", "The empty d shell of Sr is projected on for the shares, and not for the counts.", "The d shell of Sr is wide enough to take in part of the neighbours' states, so its weight at the Fermi level can be too high.", "These states are calculated without spin–orbit coupling, which would split Sn 5p.", "The remaining notes are on the crystal's structure and ground state.", "r²SCAN puts grey tin, the reference for Sn, about 0.1 eV per atom too far below white tin, the metal (against the real difference in Mehl et al., arXiv:2010.07168). So a metal's formation energy can be about 0.1 eV too high for each Sn atom, as our fit to measured intermetallics also finds, with a wide scatter. That changes its energy above the hull only where elemental Sn is a competing phase."], "values": {"filled_shells": {"Cu 3d": {"electrons_per_atom": 9.8, "centre_eV": -3.62, "lower_mark_eV": -4.2, "upper_mark_eV": -2.7}, "Sn 5s": {"electrons_per_atom": 1.5, "centre_eV": -7.55, "lower_mark_eV": -9.8, "upper_mark_eV": -3.0}, "Sn 5p": {"electrons_per_atom": 3.0, "centre_eV": -2.83, "lower_mark_eV": -6.9, "upper_mark_eV": -0.8}}, "states_at_the_fermi_level_per_eV_per_atom": 0.33, "mean_states_per_eV_per_atom_in_ranges_from_the_fermi_level": {"−1.5 to 0 eV": 0.4, "−0.3 to 0 eV": 0.31, "0 to 0.3 eV": 0.3, "0 to 1.5 eV": 0.36}, "shares_at_the_fermi_level_percent": {"Sn 5p": 57, "Sr 4d": 23, "Sn 5s": 9, "Cu 3d": 6, "the rest": 5}, "states_at_the_fermi_level_per_eV_per_atom_of_its_element": {"Sr 4d": 0.38, "Cu 3d": 0.1, "Sn 5s": 0.049, "Sn 5p": 0.31}}, "structure": {"cell": {"a": 4.658, "b": 24.393, "c": 4.594}, "sites": [["Sr", "4c", 0, 0.0816, 0.25], ["Cu", "4c", 0, 0.3613, 0.25], ["Sn", "4c", 0, 0.4659, 0.25], ["Sn", "4c", 0, 0.6908, 0.25], ["Sn", "4c", 0, 0.8079, 0.25]], "relaxed_in": "r²SCAN", "starting_structure": "a calculated one from the Alexandria database"}, "ground_state": {"method": "r²SCAN", "program": "our DFT code", "energy_above_hull_meV_per_atom": 8, "magnetic_order": "none"}, "notes_on_the_results": {"notes": ["Within 1.5 eV of the Fermi level the density of states, per eV and atom and averaged over about 0.1 eV, is highest (0.62) at −1.30 eV. Within 1.5 eV of the Fermi level it is lowest (0.24) at +0.35 eV."]}, "run_times": {"this_property": ["Our DFT code, r²SCAN single point with density of states, 2 runs (10 atoms, 8×8×8 k-mesh, 14×14×14 k-mesh for the density of states): 61 s each on 16 vCPUs (AMD EPYC).", "Of these, the runs added for the analysis of the shells (methods run: r²SCAN) used 16 vCPU-minutes.", "Of these, the runs added for the analysis of the Fermi level (methods run: r²SCAN) used 16 vCPU-minutes.", "A calculation may also rest on runs that weren't added for it."]}}